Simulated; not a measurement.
{"formula": "Ba3MnN4", "space_group": "Pbca", "property": "relaxed structure and formation energy", "method": {"name": "r²SCAN", "program": "dft", "known_error": "On magnetic metals in our tests, it missed measured formation enthalpies by 0.08 eV per atom and volumes by 2% on average. Its competing phases and elements may have used any of our builds. Put on one zero, their energies agreed within 0.13 meV per atom in nine of ten, but about one magnetic run in fifty ended in another state."}, "notes": ["A learned potential took the relaxation's first steps, and DFT finished it. No distortion of lower symmetry was looked for, except any that an order of spins or orbitals brings, so the crystal may be unstable against one.", "The hull is built from a list of measured and predicted phases of these elements, in the same method. Most of those were relaxed by a learned potential and then loosely by DFT, which in a few left the potential's cell as it was.", "In our tests the cohesive energies of 22 transition metals missed by 0.4 eV per atom on average, and a compound carries its elements' errors in proportion.", "The states at the Fermi level are averaged over about 0.1 eV.", "A label such as Ba1 counts that element's sites, in the structure's order.", "The formation energy is relative to bcc Ba, antiferromagnetic δ-Mn (lower in r²SCAN than its usual form) and N₂ molecules.", "Our list of phases has no other structure of this formula, so none was compared.", "r²SCAN can give a metal moments that are too large, or that the real one lacks, and can choose the wrong order."], "caution": "Some of these results are doubtful; see the notes after them.", "values": {"formation_energy_eV_per_atom": -0.846, "energy_above_hull_meV_per_atom": 0, "cohesive_energy_eV_per_atom": 4.41, "band_gap_eV": 0.0, "states_at_fermi_level_per_eV_per_atom": 0.47, "unenhanced_sommerfeld_coefficient_mJ_per_K2_per_mol_of_atoms": 1.11, "density_g_per_cm3": 5.53, "volume_Å3_per_atom": 19.64, "magnetic_order": "ferromagnetic", "kind_of_order_is_decided_in_this_method": true, "net_moment_μB_per_formula_unit": 1.0, "dimensions_of_bonding": 3, "is_polar": false, "nearest_neighbours_Å": {"Mn–N": 1.71, "Ba–N": 2.63}, "neighbours": {"Ba1": "6 N at 2.63 to 3.11 Å", "Ba2": "7 N (6 at 2.70 to 3.03 and 1 at 3.58 Å) and 2 Mn at 3.36 and 3.40 Å [1 more N at 3.79 Å]", "Ba3": "8 N at 2.71 to 3.43 Å and 2 Mn at 3.41 and 3.45 Å", "Mn": "4 N (1 at 1.71, 2 at 1.73 and 1 at 1.74 Å) [MnN₄ tetrahedron]", "N1": "1 Mn at 1.74 Å and 5 Ba at 2.63 to 3.37 Å", "N2 and N3": "1 Mn at 1.71 to 1.73 Å and 5 Ba (4 at 2.68 to 3.03 and 1 at 3.42 to 3.43 Å)", "N4": "1 Mn at 1.73 Å and 6 Ba at 2.71 to 3.58 Å"}, "shortest_distances_of_other_pairs_Å": {"Ba–Ba": 3.68}, "lowest_mixture_of_other_formulas": [{"formula": "Ba2MnN3", "space_group": "Cmce", "share_of_atoms": 0.562, "formation_energy_eV_per_atom": -0.848, "structure_is_by_analogy": true}, {"formula": "Ba5MnN5", "space_group": "C2/m", "share_of_atoms": 0.344, "formation_energy_eV_per_atom": -0.801, "structure_is_by_analogy": true}, {"formula": "BaN2", "space_group": "C2/c", "share_of_atoms": 0.094, "formation_energy_eV_per_atom": -0.68, "structure_is_from": "the Materials Project"}], "energy_above_that_mixture_meV_per_atom": -29}, "structure": {"cell": {"a": 10.188, "b": 11.74, "c": 10.511}, "sites": [["Ba", "8c", 0.0324, 0.1062, 0.1266], ["Ba", "8c", 0.1202, 0.645, 0.0296], ["Ba", "8c", 0.1971, 0.1186, 0.7287], ["Mn", "8c", 0.2007, 0.1127, 0.4046], ["N", "8c", 0.0811, 0.0184, 0.3521], ["N", "8c", 0.1291, 0.2197, 0.4911], ["N", "8c", 0.193, 0.5393, 0.5033], ["N", "8c", 0.2141, 0.6679, 0.2763]], "relaxed_in": "r²SCAN", "before_relaxation": {"source": "a guess, made by putting other elements into another crystal's structure, and relaxing or resizing it with learned potentials", "space_group": "Pbca", "cell": {"a": 10.206, "b": 11.871, "c": 10.575}, "sites": [["Ba", "8c", 0.0306, 0.1062, 0.1281], ["Ba", "8c", 0.1201, 0.6422, 0.0258], ["Ba", "8c", 0.2054, 0.1186, 0.7212], ["Mn", "8c", 0.2007, 0.1136, 0.4051], ["N", "8c", 0.0791, 0.0214, 0.3543], ["N", "8c", 0.1307, 0.2172, 0.4973], ["N", "8c", 0.1922, 0.5382, 0.5013], ["N", "8c", 0.2145, 0.6689, 0.2774]]}}, "notes_on_the_results": {"notes": ["Through its 6 N, Ba1 shares faces with 3 Ba, edges with 5 Ba and 2 Mn, and corners with 7 Ba (Ba–N–Ba 127 to 158°) and 2 Mn. Through its 7 N, Ba2 shares faces with 3 Ba, edges with 5 Ba and 3 Mn, and corners with 10 Ba and 1 Mn. Through its 8 N, Ba3 shares faces with 4 Ba and 1 Mn, edges with 4 Ba and 2 Mn, and corners with 13 Ba and 1 Mn. Through its 4 N, Mn shares a face with 1 Ba, edges with 7 Ba, and corners with 4 Ba.", "The relaxed crystal is itself among the listed phases, one built by analogy with a form of Ba₃WN₄.", "Its Fermi level lies about 0.6 eV above a gap of about 0.9 eV, with 8 electrons between them for every 64 atoms.", "Without a U, r²SCAN may turn an insulating nitride with moments into a metal: in our tests HSE06 opened a gap of over 0.3 eV in 12 of 40 such metals."]}, "run_times": {"relaxation_and_ground_state": ["The learned potential PET-OMat, first guess at the structure, which DFT may not use (64 atoms): 15 s on 4 vCPUs (AMD EPYC).", "r²SCAN single point, 22 runs: from 22 s (64 atoms, 36 k-points, light settings) to 4.8 min (64 atoms, 96 k-points, spin-polarised) on 16 vCPUs, summing to 40 min.", "r²SCAN relaxation, 4 runs (64 atoms, 36 k-points, spin-polarised): from 2.4 min (6 steps) to 3.4 min (5 steps) on 16 vCPUs (AMD EPYC), summing to 12 min.", "r²SCAN single point with band energies, 2 runs (64 atoms, 96 k-points, spin-polarised): 2.7 min (bands at 22 k-points) and 4.4 min (bands at 72 k-points) on 16 vCPUs (AMD EPYC).", "Together these used 16 vCPU-hours."]}}